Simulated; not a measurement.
{"formula": "La2Mg4RuAg", "space_group": "Amm2", "property": "Mössbauer parameters", "of": {"nucleus": "99Ru"}, "method": {"name": "r²SCAN", "program": "dft", "known_error": "In our tests its isomer shifts missed 11 measured ones by 0.06 mm/s on average, of a range of 1.9."}, "notes": ["The parameters are for atoms at rest. Velocities are for the γ ray of 89.4 keV. The coupling is eQVzz, for the excited level's tabulated quadrupole moment Q of +231 mb (Stone, IAEA, INDC(NDS)-0833, 2021).", "The isomer shift is against Ru metal, from the density at the nucleus by a straight line that is fitted to the measured shifts of 11 sites. Four of those are complex ions, which we calculated in salts of our own choice. We haven't compared this nucleus's calculated couplings with measured ones."], "values": {"sites": {"Ru": {"isomer_shift_mm_per_s": -0.35, "quadrupole_coupling_mm_per_s": 1.03, "Vzz_1e21_V_per_m2": 13.3, "asymmetry": 0.55, "Vzz_axis": "along c (towards a neighbouring La)"}}}, "structure": {"cell": {"a": 8.094, "b": 4.603, "c": 10.481}, "sites": [["La", "2a", 0, 0, 0], ["La", "2b", 0.5, 0, 0.1015], ["Mg", "4c", 0.1895, 0, 0.6965], ["Mg", "4c", 0.2926, 0, 0.3832], ["Ru", "2a", 0, 0, 0.2259], ["Ag", "2b", 0.5, 0, 0.8148]], "relaxed_in": "r²SCAN", "starting_structure": "a calculated one from the Open Quantum Materials Database"}, "ground_state": {"method": "r²SCAN", "program": "dft", "energy_above_hull_meV_per_atom": 9, "magnetic_order": "none"}, "notes_on_the_results": {"notes": ["By Löwdin's projections, Ru's d orbitals hold 7.89 electrons, and dxy + dx²−y² − (dxz + dyz)/2 − dz² is +0.23, with z along the axis of Vzz. These counts move charge from anions to cations, so they compare only between sites with like neighbours, and to about 0.03 electron. A positive imbalance makes Vzz more positive, but uneven p orbitals, which aren't counted, often outweigh it."]}, "run_times": {"this_property": ["r²SCAN single point with electric field gradients, 2 runs (8 atoms): 21 s (960 k-points) and 34 s (1,920 k-points) on 16 vCPUs (AMD EPYC).", "r²SCAN single point (8 atoms, 480 k-points): 49 s on 4 vCPUs (AMD EPYC).", "Together these used 18 vCPU-minutes."]}}